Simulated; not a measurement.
{"formula": "Dy2Ni3Si5", "space_group": "Ibam", "property": "optical response and colour of a metal", "method": {"name": "r²SCAN", "program": "our DFT code", "known_error": "In our tests on 21 metals, its reflectance near 633 nm missed the measured one by 4 percentage points in the median, but by 19 to 28 in copper, TiN and AuAl₂, and in an earlier test by 38 in VN."}, "notes": ["The spectrum is that of independent particles, without local fields or spin–orbit coupling. The free electrons' damping isn't calculated, but taken as 0.1 eV. The transitions between bands are smeared by 0.1 eV, and their lifetimes, which would smooth peaks and dips, are left out.", "A reflectance is a flat surface's at normal incidence, and the colour is that of its mirror reflection in daylight. They and ε are means over polarisations. The film is free-standing and has that mean ε, and the sunlight is AM1.5G. The sphere is far smaller than the wavelength, and a value for a range is a mean over photon energy.", "The 4f electrons of Dy are held in the core, so every transition from or to them is missing.", "The lowest plasmon is taken as the first energy at which ε₁ rises through zero with an ε₂ under 2, or under 5 if that zero is sharp. The strongest peak of energy loss can lie far higher. Over 8 eV ε₁ often grazes zero, so the plasmon can be many eV wide, and another zero could have counted. Its energy hasn't been tested against measurement.", "The remaining notes are on the crystal's structure and ground state.", "Dy is calculated as trivalent, with its 4f electrons held in the core, so their moment and levels are left out. Its PAW file is pslibrary's, regenerated with an added f projector that was set by agreement with VASP."], "structure": {"cell": {"a": 9.528, "b": 11.047, "c": 5.62}, "sites": [["Dy", "8j", 0.2366, 0.3691, 0], ["Ni", "4a", 0, 0, 0.25], ["Ni", "8j", 0.1132, 0.6337, 0], ["Si", "4b", 0.5, 0, 0.25], ["Si", "8g", 0, 0.2353, 0.25], ["Si", "8j", 0.1509, 0.1077, 0]], "relaxed_in": "r²SCAN", "starting_structure": "a calculated one from the Materials Project"}, "values": {"unscreened_plasma_energy_of_free_electrons_eV": 3.37, "least_unscreened_plasma_energy_over_polarisations_eV": 2.68, "polarisation_of_plasmon_and_onset": "along c", "lowest_plasmon_eV": 18.12, "interband_onset_eV": null, "reflectance_percent": {"450 nm": 48, "550 nm": 48, "633 nm": 49, "650 nm": 49}, "permittivity_at_633_nm": {"ε1": 3.8, "ε2": 18}, "interband_ε2": {"0.5 eV": 63, "0.75 eV": 44, "1 eV": 38, "1.25 eV": 28, "1.5 eV": 21, "2 eV": 18, "3 eV": 15, "5 eV": 11}, "colour_CIELAB": {"L*": 75, "a*": 0, "b*": 0, "C*": 0}, "sunlight_absorbed_by_an_opaque_piece_percent": 45, "daylight_through_a_10_nm_film_percent": 25, "width_of_hyperbolic_range_eV": 0.0, "absorption_of_a_small_sphere_in_water_um2_per_um3": {"400 to 700 nm": 13, "700 to 1350 nm": 5.8}, "mean_interband_ε2_from_800_to_2500_nm": 36}, "ground_state": {"method": "r²SCAN", "program": "our DFT code", "energy_above_hull_meV_per_atom": 0, "magnetic_order_without_4f_moments": "none"}, "notes_on_the_results": {"notes": ["The free electrons' plasma energy is 3.37 eV (2.7 along a, 3.5 along b and 3.8 along c). The plasmon is given for light polarised along c, where the crystal conducts best. That polarisation's ε₁ first rises through zero at 1.67 eV, but with an ε₂ of 18 that is too damped to count as a plasmon. The lowest zero that is sharp, or has little loss, is the plasmon at 18.12 eV.", "For light polarised along c, the ε₂ of the transitions between bands is already over 1 at 0.3 eV, the lowest energy that is looked at, so no onset is given. A clear window, in which it stays under 1 just above the plasmon, is looked for only where the plasmon lies under 5 eV.", "The absorption of a small sphere of it in water has no strong, clear peak between 0.5 and 5 eV, but rises to 45 μm² per μm³ by 5 eV. The sphere's plasmon needs ε₁ near −3.5 and a small ε₂.", "From 0.35 eV to 1.67 eV, ε₁ is negative for one polarisation and positive for another, and that is the widest of several such stretches. But to count as hyperbolic it has to be larger in size than ε₂ in both, and no such range is 0.05 eV wide. Within that stretch it comes nearest at 0.68 eV, where ε is 11 + 52i along a, −15 + 48i along b and −17 + 42i along c."]}, "run_times": {"this_property": ["Our DFT code, r²SCAN single point with independent-particle optics (20 atoms, 256 k-points, 140 empty bands): 38 min on 16 vCPUs (AMD EPYC)."]}}